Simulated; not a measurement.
{"formula": "GeN2", "space_group": "Pa-3", "property": "point defect", "of": {"defect": "O on N's site"}, "method": {"name": "r²SCAN supercell at one k-point, searched from several starting structures in PBEsol, corrected for its size, and set against HSE06's band edges", "program": "VASP 6.6.1, with our DFT code for the band edges and the permittivity, and pydefect 0.10.1 for the correction"}, "notes": ["Charges from +1 to −1 were calculated, in a supercell of 108 atoms whose images lie 10.5 Å apart. There, at one mean-value k-point, away from Γ, VASP relaxed ten defect structures with PBEsol, and then, with r²SCAN, the best at each charge that the defect held. A relaxation stops, often at its first step in the second functional, once it is predicted to gain under 4 meV more in the first or 8 meV in the second, and that gain is counted. One that runs out of steps may have up to 50 meV left. The size correction (after Kumagai and Oba) uses a static permittivity of 14.8.", "The remaining notes are on the crystal's structure and ground state.", "The gap in r²SCAN is typically 20 to 30% too narrow, by our tests."], "caution": "Some of these results are doubtful; see the notes after them.", "structure": {"cell": {"a": 4.678}, "sites": [["Ge", "4a", 0, 0, 0], ["N", "8c", 0.4103, 0.4103, 0.4103]], "relaxed_in": "r²SCAN", "starting_structure": "a calculated one from the Open Quantum Materials Database"}, "values": {"host_band_gap_eV": 3.86, "stable_charges": [1, 0, -1], "transition_levels": [{"charges": "+1/0", "above_valence_band_eV": 1.01, "below_conduction_band_eV": 2.85}, {"charges": "0/-1", "above_valence_band_eV": 1.33, "below_conduction_band_eV": 2.52}], "formation_energy_with_fermi_level_at_valence_band_top_eV": {"+1": 0.65, "0": 1.66, "-1": 2.99}, "formation_energy_with_fermi_level_in_mid_gap_eV": 1.06, "growth_for_these_energies": {"chemical_potentials_from_elements_at_0_K_eV": {"O": -2.54, "N": 0.0}, "in_equilibrium_with": ["the phases into which the crystal would decompose, in its place", "solid Ge₃N₄ from the Materials Project", "solid GeO₂ from the Materials Project"]}, "unpaired_electrons": {"+1": 0, "0": 1, "-1": 0}, "capture_of_a_carrier": {"charge_before": 0, "captures": "electron", "zero_phonon_line_eV": 2.52, "relaxation_energy_eV": 1.06, "mean_phonon_energy_meV": 72, "huang_rhys_factor": 14.7, "classical_barrier_to_nonradiative_capture_eV": 0.51, "emission_peak_if_radiative_eV": 1.47, "emission_width_at_300_K_eV": 0.69}}, "ground_state": {"method": "r²SCAN", "program": "our DFT code", "energy_above_hull_meV_per_atom": 325, "magnetic_order": "none"}, "notes_on_the_results": {"notes": ["Aligned by the mean electrostatic potential, HSE06's valence-band top lies 0.52 eV below r²SCAN's, and its conduction-band bottom 0.35 eV above r²SCAN's, whose gap is 2.99 eV with the supercell's settings. Unless it is said below, a deep level stays put while those edges move, so its depth changes by that edge's shift.", "At a charge of +1, it has 1 N at 1.46 Å, where N had 1 N at 1.45 Å. At a charge of 0, with one unpaired electron and 62% of the atoms' spin on one N, it has 3 Ge at 1.95 Å and 1 N at 2.07 Å, where N had 1 N at 1.45 Å and 3 Ge at 2.01 Å, and lies 0.3 Å off the site. At a charge of −1, it has 3 Ge at 1.90 Å and 1 N at 2.30 Å, where N had 1 N at 1.45 Å and 3 Ge at 2.01 Å, and lies 0.5 Å off the site.", "By these energies the crystal can't form from N₂ at 1000 K and 1 bar (−1.03 eV for N), so, of the growths that its competing phases allow, the one that needs the least of that gas is taken, whether or not it is the best. These energies put the crystal 322 meV per atom above its competing phases of other formulas, so it is taken as level with them, which narrows the chemical potentials' range or fixes them.", "At a charge of 0 the defect can capture an electron from the conduction-band bottom, which frees 2.52 eV. The atoms then move, by 1.6 amu^½ Å in mass-weighted distance, and give 1.06 eV to phonons, so the emission peaks at 1.47 eV. Of that relaxation, 0.17 eV is the correction for the cell's size, mostly for the ions' polarisation beyond it. The motion and its forces are only those within the cell. By the forces that set off that motion, the phonons' mean energy is 72 meV, and so the Huang–Rhys factor is 15. That makes the band 0.65 eV wide at half its height in the cold, and 0.69 eV at 300 K. The two states' parabolas cross 0.51 eV up, which is the classical barrier to capture without light. Any error in HSE06's gap passes into these energies. Stiff modes rule the phonons' mean energy, so the Huang–Rhys factor is a lower bound. The electron is taken from its band's edge, though by this method it first traps itself in this crystal, by 0.70 eV, which would lower the zero-phonon line by as much. In our tests in GaN, this method's emission peaks were 0.15 to 0.9 eV too low.", "With the Fermi level less than 0.87 eV below the conduction-band bottom its energy is below zero, so it would form until it had pushed the Fermi level back. No growth is in equilibrium with so unstable a crystal. Its own atoms' chemical potentials are on average 0.32 eV higher than those that are used, and one element's may be many times that, which would shift the formation energies, but not the levels.", "Only the nearest neighbours are listed, so longer bonds may be left out. HSE06 often makes so wide a gap too narrow, by a few tenths of an eV or, in the widest, by over 2 eV, so levels may lie further from one edge or both than is given, and one just inside the true gap may be missed. The edges' error also passes into the formation energies of charged states, and of those with a shallow or localised carrier."], "on_the_method": {"known_error": "Twenty donors' levels were 0.15 eV from measured ones on average, but the seven deeper than 0.1 eV were 0.4 off and the worst 1.4; formation energies were 0.5 eV off for Schottky and Frenkel pairs, nearly all in halides, and a like calculation of neutral oxygen vacancies was 0.8 eV off."}}, "run_times": {"this_property": ["Our DFT code, r²SCAN single point (12 atoms, 5×5×5 k-mesh): 8 s on 4 vCPUs (Intel Xeon).", "Our DFT code, HSE06 single point with band energies, 2 runs (12 atoms, 5×5×5 k-mesh): 10 s (bands at 1 k-point) and 20 s (bands at 2 k-points) on 16 vCPUs (Intel Xeon).", "Our DFT code, r²SCAN single point with band energies (12 atoms, 250 k-points, bands at 4 k-points): 6 s on 4 vCPUs (Intel Xeon 6975P-C).", "Our DFT code, r²SCAN DFPT Γ-point phonons, permittivity and Born charges with their ground state (12 atoms, 5×5×5 k-mesh, further k-points of its own for the field's response): 16 s on 16 vCPUs (AMD EPYC).", "pydefect, finite-size charge corrections, 11 runs: 2 to 3 s each on 4 vCPUs, summing to 24 s.", "Its runs, timed or not, include those on the perfect crystal, and any on an element, but not those behind its hull of competing phases."]}}